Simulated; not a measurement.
{"formula": "La2Pd6Al", "space_group": "R-3m", "property": "relaxed structure and formation energy", "method": {"name": "r²SCAN", "program": "dft", "known_error": "On alloys and other crystals with few anions or none in our tests, it missed measured formation enthalpies by 0.05 eV per atom and volumes by 1.5% on average. Its competing phases and elements may have used any of our builds. Put on one zero, their energies agreed within 0.13 meV per atom in nine of ten, but about one magnetic run in fifty ended in another state."}, "notes": ["A learned potential took the relaxation's first steps, and DFT finished it. No distortion of lower symmetry was looked for, except any that an order of spins or orbitals brings, so the crystal may be unstable against one.", "The hull is built from a list of measured and predicted phases of these elements, in the same method. Most of those were relaxed by a learned potential and then loosely by DFT, which in a few left the potential's cell as it was.", "In our tests the cohesive energies of 22 transition metals missed by 0.4 eV per atom on average, and a compound carries its elements' errors in proportion.", "The states at the Fermi level are averaged over about 0.1 eV.", "The formation energy is relative to double hcp La, fcc Pd (ferromagnetic in r²SCAN, unlike the real metal; the moments lower that metal by about 10 meV per Pd atom) and fcc Al."], "caution": "Some of these results are doubtful; see the notes after them.", "values": {"formation_energy_eV_per_atom": -0.894, "energy_above_hull_meV_per_atom": 0, "cohesive_energy_eV_per_atom": 4.9, "band_gap_eV": 0.0, "states_at_fermi_level_per_eV_per_atom": 0.36, "unenhanced_sommerfeld_coefficient_mJ_per_K2_per_mol_of_atoms": 0.84, "density_g_per_cm3": 9.12, "volume_Å3_per_atom": 19.07, "magnetic_order": "none", "dimensions_of_bonding": 3, "is_polar": false, "nearest_neighbours_Å": {"Pd–Al": 2.48, "La–Pd": 2.97}, "neighbours": {"La": "12 Pd (6 at 2.97, 3 at 3.34 and 3 at 3.41 Å)", "Pd": "1 Al at 2.48 Å, 6 Pd (2 at 2.80, 2 at 2.83 and 2 at 2.99 Å) and 4 La (2 at 2.97, 1 at 3.34 and 1 at 3.41 Å)", "Al": "6 Pd at 2.48 Å"}, "shortest_distances_of_other_pairs_Å": {"La–Al": 3.57}, "lowest_mixture_of_other_formulas": [{"formula": "La4Pd12Al", "space_group": "Im-3m", "share_of_atoms": 0.515, "formation_energy_eV_per_atom": -0.881, "structure_is_by_analogy": true}, {"formula": "LaPd5Al2", "space_group": "I4/mmm", "share_of_atoms": 0.323, "formation_energy_eV_per_atom": -0.901, "structure_is_by_analogy": true}, {"formula": "La3Pd5", "space_group": "Fdd2", "share_of_atoms": 0.162, "formation_energy_eV_per_atom": -0.879, "structure_is_by_analogy": true}], "energy_above_that_mixture_meV_per_atom": -7}, "structure": {"cell": {"a": 5.821, "c": 17.551}, "sites": [["La", "6c", 0, 0, 0.2645], ["Pd", "18h", 0.1623, 0.8377, 0.5649], ["Al", "3a", 0, 0, 0]], "relaxed_in": "r²SCAN", "before_relaxation": {"source": "a guess, made by putting other elements into another crystal's structure, and relaxing or resizing it with learned potentials", "space_group": "R-3m", "cell": {"a": 5.858, "c": 17.391}, "sites": [["La", "6c", 0, 0, 0.2623], ["Pd", "18h", 0.1616, 0.8384, 0.5662], ["Al", "3a", 0, 0, 0]]}}, "notes_on_the_results": {"notes": ["Learned potentials relaxed some other structures of this formula and put them higher, and DFT didn't calculate them, so one may still be lower. The nearest is in space group P-3m1, and is estimated to lie about 20 meV per atom higher.", "The relaxed crystal is itself among the listed phases, one built by analogy with a form of La₂Pd₆Be.", "No lower state came from starting with parallel spins."]}, "run_times": {"relaxation_and_ground_state": ["The learned potential PET-MAD, first guess at the structure, which DFT may not use (9 atoms): 15 s on 4 vCPUs (AMD EPYC).", "r²SCAN single point, 5 runs (9 atoms): from 9 s (200 k-points, light settings) to 22 s (675 k-points) on 4 vCPUs (AMD EPYC), summing to 66 s.", "r²SCAN relaxation (9 atoms, 245 k-points, 4 steps): 10 s on 16 vCPUs (AMD EPYC).", "r²SCAN single point with band energies (9 atoms, 320 k-points, bands at 162 k-points): 10 s on 16 vCPUs (AMD EPYC).", "Together these used 11 vCPU-minutes."]}}